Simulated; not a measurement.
{"formula": "VOCl", "space_group": "Pmmn", "property": "relaxed structure and ground state", "method": {"name": "SCAN", "program": "VASP 6.6.1", "in_general": "The crystal is relaxed with density functional theory in VASP, a plane-wave PAW code, using SCAN, a meta-GGA functional, with spin. DFT starts from a learned potential's guess (PET-MAD or PET-OMat) where that lies near the starting structure, and from the starting structure too where the guess goes far. A few collinear magnetic orders are tried wherever a moment survives, and the relaxation keeps the starting symmetry unless such an order lowers it. All this is at 0 K, for perfectly ordered crystals, without zero-point energy, spin–orbit coupling, a Hubbard U or long-range dispersion forces. VASP gives the energies, forces and stresses, and our own optimiser moves the atoms and the cell, with the stress corrected for the finite cutoff."}, "structure": {"origin_choice": 2, "cell": {"a": 3.304, "b": 3.748, "c": 8.084}, "sites": [["V", "2a", 0.25, 0.25, 0.1137], ["O", "2b", 0.25, 0.75, 0.0453], ["Cl", "2b", 0.25, 0.75, 0.6766]], "relaxed_in": "SCAN", "starting_structure": "a measured one from the Crystallography Open Database", "before_relaxation": {"space_group": "Pmmn", "origin_choice": 2, "cell": {"a": 3.3, "b": 3.78, "c": 7.91}, "sites": [["V", "2a", 0.25, 0.25, 0.1148], ["O", "2b", 0.25, 0.75, 0.0458], ["Cl", "2b", 0.25, 0.75, 0.6721]]}}, "values": {"volume_Å3_per_atom": 16.68, "density_g_per_cm3": 3.4, "formation_energy_eV_per_atom": -2.269, "band_gap_eV": 1.14, "least_direct_gap_eV": 1.21, "magnetic_order": "antiferromagnetic", "net_spin_moment_μB_per_formula_unit": 0.0, "largest_atomic_spin_moment_μB": 1.48}, "measured": ["Measured at an unlisted temperature: a = 3.300 Å, b = 3.780 Å and c = 7.910 Å (Haase and Brauer, Acta Crystallographica B 31, 2521, 1975; COD 2106692). The relaxed volume is 1.5% larger. In the measured cell, the relaxed fractional coordinates put every atom within 0.04 Å of its measured place."], "notes_on_the_results": {"notes": ["Relaxed VOCl: space group Pmmn, 6 atoms in the primitive cell, 16.68 Å³ per atom, 3.40 g/cm³", "Neighbours: V has 4 O (2 at 1.95 and 2 at 2.09 Å) and 2 Cl at 2.37 Å [VO₄Cl₂ octahedron, angles 80 to 104°]. O has 4 V (2 at 1.95 and 2 at 2.09 Å). Cl has 2 V at 2.37 Å (89° apart). The shortest V–V distance is 3.10 Å.", "The strongest bonds, judged by their lengths, form layers, and the shortest contact between those is Cl–Cl at 3.79 Å.", "DFT ends in this structure both from the starting structure and from a learned potential's guess.", "Formation energy: −2.269 eV per atom, from bcc V (space group Im-3m, ferromagnetic in SCAN, unlike the real metal), O₂ molecules and Cl₂ molecules.", "Magnetism: antiferromagnetic, with no net moment. Spins are opposed in half of the V–V pairs at 3.10 Å and in all at 3.30 Å. The spins form alternating (110) layers, 2.5 Å apart. The pairs that O bridges at over 140° are V–O–V at 3.75 Å (147°), all opposed. The moments within atomic spheres, whose radii are about 0.4 of each atom's shortest bond and so grow with it, are V ±1.48 μB.", "This is the lowest state found from eight collinear starts. On the structure relaxed from parallel spins, rougher runs with fewer k-points give the states these energies in meV per V, by the share of V–V pairs that are opposed: this order (half at 3.11 Å, all at 3.33 Å, all at 3.75 Å and half at 6.75 Å), −13.5; half at 3.11 Å, none at 3.33 Å, all at 3.75 Å and half at 6.75 Å, −7.8; half at 3.11 Å, all at 3.33 Å, none at 3.75 Å and half at 6.75 Å, −2.1; none at 3.11 Å, none at 3.33 Å, none at 3.75 Å and all at 6.75 Å, −1.4; parallel, 0. With each relaxed and with the full k-points, this state lies 18.6 meV per V below parallel spins. The list leaves out further states, from +10.0 up.", "This order strains the crystal by up to 0.4%, which is averaged out in the structure above.", "Band gap (SCAN): 1.14 eV, indirect. The least direct gap is 1.21 eV. That is in the zone of the magnetic cell, which is twice as large as the crystal's primitive cell and folds its bands."]}, "run_times": {"this_calculation": ["VASP, SCAN single point, 15 runs: from 81 s (6 atoms, 80 k-points, light settings) to 9.8 min (12 atoms, 54 k-points, spin-polarised, light settings) on 4 vCPUs (AMD EPYC), summing to 67 min.", "The learned potential PET-OMat, finite-difference Hessian to precondition DFT's relaxation, 7 runs: from 7 s to 9 s (both of those: 6 atoms) on 4 vCPUs (Intel Xeon), summing to 53 s.", "VASP, SCAN relaxation, 7 runs (spin-polarised): from 4.3 min (6 atoms, 100 k-points, 3 steps) to 14 min (6 atoms, 80 k-points, 10 steps) on 16 vCPUs, summing to 68 min.", "VASP, SCAN single point with band energies (12 atoms, 108 k-points, bands at 186 k-points, spin-polarised): 22 min on 16 vCPUs (Intel Xeon).", "Together these used 29 vCPU-hours."]}}